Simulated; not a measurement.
{"formula": "CdSb", "space_group": "Pbca", "property": "the elastic constants, and the bulk, shear and Young's moduli", "method": {"name": "small strains, starting from the crystal as relaxed in BEEF-vdW", "program": "VASP 6.6.1", "run_in": "BEEF-vdW", "as_run": ["VASP strained the relaxed crystal, in BEEF-vdW."], "in_general": "The cell is strained slightly along each independent direction, its atoms are relaxed, and the elastic constants are read from the stresses, in the ground state's own method and magnetic order. The moduli are Hill's means for a dense polycrystal at 0 K. They say how a perfect crystal gives at first, and nothing of when it yields or breaks. Our DFT code, VASP or ABINIT gives the forces and stresses, and our own scripts fit the constants to them. Outside our DFT code they also relax the atoms, and they correct VASP's stress for its cutoff."}, "notes": ["VASP strained the relaxed crystal, in BEEF-vdW."], "values": {"bulk_modulus_in_GPa": 34, "shear_modulus_in_GPa": 16, "Young's_modulus_in_GPa": 42}, "structure": {"cell": {"a": 6.734, "b": 8.481, "c": 8.811}, "sites": [["Cd", "8c", 0.0522, 0.1236, 0.134], ["Sb", "8c", 0.1373, 0.5733, 0.8972]], "relaxed_in": "BEEF-vdW", "starting_structure": "a measured one from the Crystallography Open Database"}, "notes_on_the_results": {"notes": ["Elastic constants in GPa (atoms relaxed under strains of about 1%, x along a and y in the plane of a and b): C₁₁ = 46.3, C₁₂ = 26.5, C₁₃ = 22.4, C₂₂ = 62.2, C₂₃ = 24.1, C₃₃ = 58.1, C₄₄ = 12.4, C₅₅ = 21.4, C₆₆ = 17.4.", "A polycrystal, by Hill's mean: bulk modulus 34.4 GPa, shear modulus 16.1 GPa, Young's modulus 41.8 GPa, Poisson's ratio 0.30."]}, "run_times": {"this_calculation": ["The learned potential PET-OMat, finite-difference Hessian to precondition DFT's relaxation, 7 runs (16 atoms): 7 to 10 s each on 4 vCPUs (AMD EPYC), summing to 64 s.", "VASP, BEEF-vdW relaxation in a fixed cell for the elastic constants, 7 runs (16 atoms, 441 k-points): from 29 min (3 steps) to 54 min (4 steps) on 32 vCPUs, summing to 4.8 h.", "VASP, BEEF-vdW single point for the elastic constants (16 atoms, 441 k-points): 8.3 min on 32 vCPUs (AMD EPYC).", "Together these used 159 vCPU-hours."]}}